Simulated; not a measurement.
{"formula": "Mg3Ag12Ga", "space_group": "P4/mmm", "property": "plasma frequency and Fermi velocity", "method": {"name": "r²SCAN", "program": "The DFT code and BoltzTraP2 26.3.1", "known_error": "In our tests on 28 metals, its plasma frequencies missed the measured ones by 13% in the median and were mostly too high, most of all in the magnets Fe and FeSn, at 1.7 and 2.6 times the measured."}, "notes": ["BoltzTraP2 interpolated the bands from 3312 irreducible k-points. The sums over the Fermi surface are at 300 K, without spin–orbit coupling. The plasma frequency is Drude's, unscreened. All electrons are taken to have one mean free path λ, which isn't calculated. Correlations that make electrons heavier are left out."], "values": {"plasma_frequency_eV": 7.56, "rms_fermi_velocity_1e5_m_per_s": 11.6, "resistivity_times_mean_free_path_1e-16_ohm_m2": 10.4, "lowest_plasma_frequency_eV": 7.3, "highest_plasma_frequency_eV": 7.68, "resistivity_times_mean_free_path_along_best_axis_1e-16_ohm_m2": 10.0, "resistivity_times_mean_free_path_along_worst_axis_1e-16_ohm_m2": 11.3}, "structure": {"cell": {"a": 4.121, "c": 16.325}, "sites": [["Mg", "1a", 0, 0, 0], ["Mg", "2g", 0, 0, 0.251], ["Ag", "1c", 0.5, 0.5, 0], ["Ag", "1d", 0.5, 0.5, 0.5], ["Ag", "2h", 0.5, 0.5, 0.2516], ["Ag", "4i", 0, 0.5, 0.1255], ["Ag", "4i", 0, 0.5, 0.3773], ["Ga", "1b", 0, 0, 0.5]], "relaxed_in": "r²SCAN", "starting_structure": "a calculated one from the Alexandria database"}, "ground_state": {"method": "r²SCAN", "program": "dft", "energy_above_hull_meV_per_atom": 12, "magnetic_order": "none"}, "notes_on_the_results": {"notes": ["The plasma frequency is 7.68 eV in the ab plane and 7.30 along c, with a root mean square of 7.56. On their own k-mesh, these sums have 0.28 states per eV and atom at the Fermi level.", "The resistivity times λ is 10.0 × 10⁻¹⁶ Ω m² in the ab plane and 11.3 along c, with a harmonic mean of 10.4."]}, "run_times": {"this_property": ["r²SCAN single point with band energies, 18 runs (16 atoms, 196 k-points): from 14 s (bands at 40 k-points) to 75 s (bands at 552 k-points) on 16 vCPUs, summing to 13 min.", "BoltzTraP2, band interpolation and Boltzmann transport, 5 runs (16 atoms, 10 bands): from 11 s (40 irreducible k-points) to 23 s (1,224 irreducible k-points) on 4 vCPUs (AMD EPYC), summing to 79 s.", "BoltzTraP2, band interpolation and Boltzmann transport (16 atoms, 10 bands, 3,312 irreducible k-points): 70 s on 32 vCPUs (AMD EPYC).", "Together these used 4.1 vCPU-hours."]}}